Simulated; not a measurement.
{"formula": "MgZnSe2", "space_group": "P-4m2", "property": "a dopant's or impurity's charge states, levels and formation energy", "of": {"defect": "Ag on Mg's site"}, "series": ["Guests on Mg's site in MgZnSe2 (P-4m2)", "Ag on Mg's site in different crystals"], "results": {"r²SCAN+rVV10": {"method": {"name": "r²SCAN+rVV10 supercell at one k-point, searched from several starting structures in PBEsol, corrected for its size, and set against HSE06's band edges, with the energies of the states that are stable or nearly so from a larger supercell of 96 atoms", "program": "VASP 6.6.1 for the supercells and the alignment of the band edges, and our DFT code for the host's permittivities, gap in HSE06 and competing phases, with our own scripts for the search, the relaxations and the size correction", "known_error": "As it's run here, against 33 measured levels of 4d and 5d metals on a site (21 in Si or Ge), this method was 0.18 eV off on average, or 14% of the gap (35% at worst), and mostly too high, where guessing mid-gap is 26% off. Any that it didn't find in the gap (5) count as at its edge. That passed our mark. As it's run here, 23 levels of single acceptors were 0.20 eV from measured ones on average, or 48% of their mean depth, and mostly too deep. It gave no value for 1 more, which may be the harder ones. The tests of the method as it's run here weren't blind: the calculation, and our rules for which values count, were refined after results on those cases had been seen, though nothing was fitted to them. With earlier builds and no larger supercell, a blind test missed our pass mark on 15 acceptors, whose depths were 0.20 eV from measured ones on average (75% of the mean depth), and mostly too large. Localised holes have come out as much as 0.8 eV too deep, which for Zn in Ga₂O₃ was 108% of the measured depth. Formation energies were checked only for 8 interstitial 3d metals in Si, and were 0.43 eV (16%) from measured ones on average, and mostly too low.", "formation_energies": "They are VASP's, all lowered by 0.02 eV, which is our DFT code's difference from it on single points at a charge of −1, each with its own elements. That is because VASP's PAW files here are lighter."}, "values": {"host_band_gap_in_HSE06_eV": 2.94, "stable_charges": [0, -1], "further_charges_may_be_stable": true, "transition_levels": [{"charges": "0/-1", "rests_on": "the carrier's orbital in the distorted cell without it, which avoids self-interaction", "above_valence_band_eV": 1.14, "below_conduction_band_eV": 1.81, "kind": "hole localised at the defect"}], "formation_energy_with_fermi_level_at_valence_band_top_eV": {"0": 0.73, "-1": 1.86}, "formation_energy_with_fermi_level_in_mid_gap_eV": 0.39, "growth_for_these_energies": {"favours_the_defect": "most", "chemical_potentials_from_elements_at_0_K_eV": {"Ag": -0.15, "Mg": -2.88}, "in_equilibrium_with": ["the phases into which the crystal would decompose, in its place", "solid Ag₂Se from the Materials Project", "solid MgSe₂ from the Materials Project", "solid MgSe from the Materials Project"]}, "unpaired_electrons": {"0": 1, "-1": 0}}, "bader_charges": {"method": "Bader's partition of r²SCAN+rVV10's density in our DFT code, on VASP's structures and spins, in units of e. They are usually much smaller than formal charges.", "by_the_cell's_charge": {"−1": {"guest": 0.28, "atom_that_it_replaces": 1.65, "nearest_neighbours": [{"element": "Se", "count": 4, "mean_charge": -1.04, "in_the_perfect_crystal": -1.25}]}}}, "second_code": {"method": "Our DFT code repeated the stable states in r²SCAN+rVV10 as single points on VASP's structures and spins, with its own PAW files and its own energies of the elements. It then searched each for a lower electronic state, with the spin free and the atoms held. The structures, the band edges, any change in a larger supercell and any hydrogen-like estimate are taken from the first calculation, so those aren't checked. For a localised carrier only the closed shell at its structure was repeated, since its energy is taken from that.", "levels_above_valence_band": {"(0/−1)": {"VASP_eV": 1.14, "dft_eV": 1.12, "difference_as_percent_of_the_gap": -0.4}}, "formation_energy_from_the_elements_in_mid_gap": {"VASP_eV": 3.13, "dft_eV": 3.12, "difference_as_percent": -0.5}, "search_by_charge": {"−1": "It found no state more than 0.05 eV lower."}}}, "HSE06": {"method": {"name": "HSE06 supercell at one k-point, with the atoms relaxed from where r²SCAN+rVV10 left them after a search in PBEsol, and corrected for its size, with r²SCAN+rVV10's changes of energy in a larger supercell of 96 atoms", "program": "Our DFT code, after the semilocal runs in VASP 6.6.1, with our own scripts for the search, the relaxations and the size correction", "known_error": "As it's run here, against 33 measured levels of 4d and 5d metals on a site (21 in Si or Ge), this method was 0.12 eV off on average, or 10% of the gap (32% at worst), and mostly too high, where guessing mid-gap is 26% off. Any that it didn't find in the gap (6) count as at its edge. That passed our mark. As it's run here, 22 levels of single acceptors were 0.12 eV from measured ones on average, or 29% of their mean depth. It gave no value for 2 more, which may be the harder ones. The tests of the method as it's run here weren't blind: the calculation, and our rules for which values count, were refined after results on those cases had been seen, though nothing was fitted to them. It usually binds a localised hole less deeply than the study in r²SCAN does."}, "values": {"host_band_gap_eV": 2.94, "stable_charges": [1, 0, -1], "further_charges_may_be_stable": true, "transition_levels": [{"charges": "+1/0", "above_valence_band_eV": 0.2, "below_conduction_band_eV": 2.75}, {"charges": "0/-1", "above_valence_band_eV": 0.75, "below_conduction_band_eV": 2.19}], "capture_of_a_carrier": {"charge_before": 0, "captures": "electron", "zero_phonon_line_eV": 2.19, "relaxation_energy_eV": 0.26, "mean_phonon_energy_meV": 27, "huang_rhys_factor": 9.6, "classical_barrier_to_nonradiative_capture_eV": 3.51, "emission_peak_if_radiative_eV": 1.93, "emission_width_at_300_K_eV": 0.29}}}, "DD-RSH-CAM": {"method": {"name": "DD-RSH-CAM supercell at one k-point, with the atoms relaxed from where r²SCAN+rVV10 left them after a search in PBEsol, and corrected for its size, with r²SCAN+rVV10's changes of energy in a larger supercell of 96 atoms", "program": "Our DFT code, after the semilocal runs in VASP 6.6.1, with our own scripts for the search, the relaxations and the size correction", "known_error": "As it's run here, against 31 measured levels of 4d and 5d metals on a site (21 in Si or Ge), this method was 0.17 eV off on average, or 13% of the gap (32% at worst), and mostly too high, where guessing mid-gap is 25% off. Any that it didn't find in the gap (6) count as at its edge. That passed our mark. It gave no value for 2 more. As it's run here, 20 levels of single acceptors were 0.53 eV from measured ones on average, or 122% of their mean depth, and mostly too deep. We count that as a miss. It gave no value for 4 more, which may be the harder ones. The tests of the method as it's run here weren't blind: the calculation, and our rules for which values count, were refined after results on those cases had been seen, though nothing was fitted to them. Localised holes have come out over 1 eV too deep, which for Li in MgO is over 150% of the measured depth."}, "values": {"host_band_gap_eV": 3.75, "stable_charges": [2, 1, 0, -1], "further_charges_may_be_stable": true, "transition_levels": [{"charges": "+2/+1", "above_valence_band_eV": 0.04, "below_conduction_band_eV": 3.71}, {"charges": "+1/0", "above_valence_band_eV": 0.47, "below_conduction_band_eV": 3.28}, {"charges": "0/-1", "above_valence_band_eV": 1.02, "below_conduction_band_eV": 2.73}], "capture_of_a_carrier": {"charge_before": 0, "captures": "electron", "zero_phonon_line_eV": 2.73, "relaxation_energy_eV": 0.29, "mean_phonon_energy_meV": 28, "huang_rhys_factor": 10.4, "classical_barrier_to_nonradiative_capture_eV": 5.08, "emission_peak_if_radiative_eV": 2.44, "emission_width_at_300_K_eV": 0.3}}}}, "agreement": "The functionals r²SCAN+rVV10, HSE06 and DD-RSH-CAM agree that this defect can turn negative (an acceptor level), but not on whether it can also turn positive (a donor level): in r²SCAN+rVV10 it is stable at a charge of 0 and −1; in HSE06 at +1, 0 and −1; in DD-RSH-CAM at +2, +1, 0 and −1. A level counts here however deep it is, and needn't dope the crystal. In r²SCAN+rVV10 a state at a disputed charge isn't counted, so that difference may not be real. Further charges may be stable in each. Of the levels that can be compared, (0/−1) differs most: r²SCAN+rVV10, HSE06 and DD-RSH-CAM put it 39%, 26% and 27% of the way up their gaps, and differ by 13% of the gap. These results aren't independent: the hybrids start from r²SCAN+rVV10's structures and spins, or from each other's, and try no other charge, and r²SCAN+rVV10 takes HSE06's band edges.", "formation_energy_from_the_elements_in_mid_gap": {"about": "The guest comes from its element at 0 K, and any atom that it replaces returns to its own, so no compound limits their chemical potentials. The Fermi level is in the middle of HSE06's gap, and each method has its own lowest charge there. The elements have r²SCAN's structures and magnetic orders in each method, but for weak moments and moves worth under 0.05 eV, and any change that r²SCAN found in a larger supercell is added in each. Unless it's noted otherwise, the r²SCAN and rev-vdW-DF2 values are VASP's, shifted by our DFT code's difference from it on single points in r²SCAN. The HSE06 value comes from the same code and supercells as its levels, with no dispersion forces. The rev-vdW-DF2 value comes from single points in VASP on r²SCAN's structures and spins, at each charge within 0.5 eV of the lowest in r²SCAN. HSE06's and rev-vdW-DF2's formation energies haven't been checked against measurements.", "r²SCAN+rVV10": {"program": "VASP, shifted towards our DFT code", "charge": -1, "energy_eV": 3.12}, "HSE06": {"program": "our DFT code", "charge": -1, "energy_eV": 2.88, "by_charge_with_fermi_level_at_valence_band_top_eV": {"+1": 3.4, "0": 3.6, "−1": 4.35}}, "rev-vdW-DF2": {"program": "VASP, shifted towards our DFT code", "charge": -1, "energy_eV": 2.96}, "agreement": {"on_the_sign": "they agree", "spread_eV": 0.24, "spread_as_percent_of_the_mean_size": 8}}, "explaining_quantities": {"about": "These are for the first supercell, and the charges that came out stable, except those whose energy is only an estimate. Each functional relaxes from the last one's structure, and stops once it's predicted to gain under 8 meV more (16 in r²SCAN, after its first step), so distances may be a few hundredths of an Å off its own minimum, or still the last one's. One k-point can split bonds that should be equal, by as much as 6% for a soft centre in a narrow gap, and so a splitting of that size doesn't show a real distortion. A guest's move off its site may be false too. Orbitals are Kohn–Sham ones at the supercell's one k-point, which misses the band edges, and count from that functional's own valence-band top with no correction for the cell's charge, so they aren't transition levels. The nearest atoms needn't all be bonded.", "host_band_edges_on_r²SCAN+rVV10's_structure_with_the_mean_potentials_aligned": {"r²SCAN+rVV10": {"valence_band_top_eV": 0.0, "conduction_band_bottom_eV": 2.42}, "HSE06": {"valence_band_top_eV": -0.35, "conduction_band_bottom_eV": 2.6}}, "host_static_permittivity_in_r²SCAN_principal_values": [7.8, 8.1, 8.1], "r²SCAN+rVV10": {"moments_and_shares": "within VASP's atomic spheres", "nearest_atoms_of_the_replaced_atom_Å": {"Se": [2.55, 2.55, 2.55, 2.55]}, "by_charge": {"0": {"nearest_atoms_Å": {"Se": [2.57, 2.57, 2.61, 2.63]}, "guest_off_its_site_Å": 0.03, "largest_move_of_a_host_atom_Å": 0.12, "percent_of_the_trapped_carrier_on_the_guest": 34}, "-1": {"nearest_atoms_Å": {"Se": [2.62, 2.62, 2.62, 2.63]}, "guest_off_its_site_Å": 0.01, "largest_move_of_a_host_atom_Å": 0.09, "the_cell's_moment_μB": 0, "highest_filled_orbital": {"eV": 0.57, "percent_on_the_guest": 32}, "lowest_empty_orbital": {"eV": 3.47, "percent_on_the_guest": 1}}}}, "HSE06": {"moments_and_shares": "Hirshfeld's and Voronoi's, in our DFT code", "nearest_atoms_of_the_replaced_atom_Å": {"Se": [2.54, 2.54, 2.54, 2.54]}, "by_charge": {"+1": {"nearest_atoms_Å": {"Se": [2.57, 2.58, 2.58, 2.58]}, "guest_off_its_site_Å": 0.01, "largest_move_of_a_host_atom_Å": 0.13, "the_cell's_moment_μB": 2, "moment_on_the_guest_μB": 0.31, "highest_filled_orbital": {"eV": -0.2, "percent_on_the_guest": 10}, "lowest_empty_orbital": {"eV": 0.56, "percent_on_the_guest": 16}}, "0": {"no_atom_moved_in_this_functional": true, "nearest_atoms_Å": {"Se": [2.56, 2.56, 2.61, 2.62]}, "guest_off_its_site_Å": 0.03, "largest_move_of_a_host_atom_Å": 0.12, "the_cell's_moment_μB": 1, "moment_on_the_guest_μB": 0.2, "highest_filled_orbital": {"eV": 0.17, "percent_on_the_guest": 14}, "lowest_empty_orbital": {"eV": 0.8, "percent_on_the_guest": 20}}, "-1": {"nearest_atoms_Å": {"Se": [2.6, 2.6, 2.61, 2.61]}, "guest_off_its_site_Å": 0.01, "largest_move_of_a_host_atom_Å": 0.07, "the_cell's_moment_μB": 0, "highest_filled_orbital": {"eV": 0.47, "percent_on_the_guest": 19}, "lowest_empty_orbital": {"eV": 4.05, "percent_on_the_guest": 1}}}}, "DD-RSH-CAM": {"moments_and_shares": "Hirshfeld's and Voronoi's, in our DFT code", "nearest_atoms_of_the_replaced_atom_Å": {"Se": [2.54, 2.54, 2.54, 2.54]}, "by_charge": {"+2": {"nearest_atoms_Å": {"Se": [2.46, 2.46, 2.75, 2.76]}, "guest_off_its_site_Å": 0.84, "largest_move_of_a_host_atom_Å": 0.94, "the_cell's_moment_μB": 1, "moment_on_the_guest_μB": 0.2, "highest_filled_orbital": {"eV": -0.1, "percent_on_the_guest": 7}, "lowest_empty_orbital": {"eV": 1.17, "percent_on_the_guest": 20}}, "+1": {"nearest_atoms_Å": {"Se": [2.58, 2.59, 2.59, 2.6]}, "guest_off_its_site_Å": 0.01, "largest_move_of_a_host_atom_Å": 0.14, "the_cell's_moment_μB": 2, "moment_on_the_guest_μB": 0.27, "highest_filled_orbital": {"eV": -0.14, "percent_on_the_guest": 10}, "lowest_empty_orbital": {"eV": 1.14, "percent_on_the_guest": 15}}, "0": {"nearest_atoms_Å": {"Se": [2.59, 2.59, 2.61, 2.62]}, "guest_off_its_site_Å": 0.02, "largest_move_of_a_host_atom_Å": 0.13, "the_cell's_moment_μB": 1, "moment_on_the_guest_μB": 0.17, "highest_filled_orbital": {"eV": 0.14, "percent_on_the_guest": 12}, "lowest_empty_orbital": {"eV": 1.38, "percent_on_the_guest": 18}}, "-1": {"no_atom_moved_in_this_functional": true, "nearest_atoms_Å": {"Se": [2.61, 2.61, 2.61, 2.62]}, "guest_off_its_site_Å": 0.01, "largest_move_of_a_host_atom_Å": 0.09, "the_cell's_moment_μB": 0, "highest_filled_orbital": {"eV": 0.45, "percent_on_the_guest": 15}, "lowest_empty_orbital": {"eV": 4.88, "percent_on_the_guest": 1}}}}}, "structure": {"host": {"relaxed_in": "r²SCAN+rVV10", "relaxed_by": "our DFT code", "cell": {"a": 4.081, "c": 5.816}, "sites": [["Mg", "1a", 0, 0, 0], ["Zn", "1c", 0.5, 0.5, 0.5], ["Se", "2g", 0, 0.5, 0.2628]], "starting_structure": "an ordered model of a disordered alloy, made by putting other elements into a structure from the Materials Project or the Crystallography Open Database and relaxing it with the learned potential PET-OMat"}, "defect_in_r²SCAN+rVV10": {"supercell_vectors_Å": [[-4.081, -8.161, -5.816], [4.081, -8.161, 5.816], [-8.161, 4.081, 5.816]], "the_16_nearest_atoms_from_the_guest_by_charge_Å": {"0": [["Se", 0.04, 2.0, 1.61], ["Se", 0.02, -1.99, 1.63], ["Se", -2.06, -0.01, -1.6], ["Se", 2.1, 0.01, -1.58], ["Mg", 0.02, -3.99, -0.03], ["Mg", 0.02, 4.0, -0.04], ["Mg", -4.04, -0.01, -0.03], ["Mg", 4.09, 0.01, -0.02], ["Zn", -2.03, 2.02, -2.95], ["Zn", -2.04, 2.03, 2.94], ["Zn", -2.02, -2.03, -2.96], ["Zn", -2.06, -2.02, 2.95], ["Zn", 2.08, -2.02, -2.94], ["Zn", 2.08, 2.03, -2.93], ["Zn", 2.1, -2.01, 2.95], ["Zn", 2.12, 2.04, 2.94]], "-1": [["Se", -2.09, -0.01, -1.58], ["Se", 0.01, 2.08, 1.6], ["Se", 2.1, -0.01, -1.58], ["Se", 0.01, -2.08, 1.6], ["Mg", 0.01, 4.03, 0.02], ["Mg", 0.0, -4.04, 0.03], ["Mg", -4.05, -0.02, -0.01], ["Mg", 4.05, 0.0, 0.0], ["Zn", -2.06, 2.01, -2.91], ["Zn", 2.06, 2.01, -2.91], ["Zn", -2.01, 2.06, 2.92], ["Zn", -2.06, -2.02, -2.91], ["Zn", 2.07, -2.03, -2.91], ["Zn", -2.01, -2.06, 2.93], ["Zn", 2.02, 2.06, 2.93], ["Zn", 2.02, -2.07, 2.94]]}}}, "notes": {"on all the methods": ["Charges from +3 to −3 were calculated, in a supercell of 48 atoms whose images lie 10.8 Å apart. There, at one mean-value k-point, away from Γ, VASP relaxed 47 defect structures with PBEsol, and then, with r²SCAN+rVV10, the best at each charge that the defect held. A relaxation stops, often at its first step in the second functional, once it is predicted to gain under 4 meV more in the first or 8 meV in the second (16 after its first step), and that gain is counted. One that runs out of steps may have up to 50 meV left. The size correction (after Kumagai and Oba) uses a static permittivity of 7.8 to 8.1 by axis. Of the structures in PBEsol, 20 began from random distortions, at charges of +1, 0 and −1. Where PBEsol left other forms near the best there, the lowest few were relaxed in r²SCAN+rVV10 too. Last, five in PBEsol began from the best structure of a nearby charge. That stage found no clearly lower state that is counted.", "Only the nearest neighbours are listed, so longer bonds may be left out.", "Every value leaves out spin–orbit coupling, which in r²SCAN+rVV10 narrows the host's gap by 0.12 eV (5%).", "The host was relaxed with its symmetry kept. On a coarser k-mesh that both codes took, VASP's gap with the supercell's PAW files differs from our DFT code's in HSE06 by −0.015 eV (−0.5%), and in DD-RSH-CAM by −0.023 eV (−0.6%).", "DD-RSH-CAM's share of exact exchange comes from the electronic permittivity in r²SCAN, and wasn't made self-consistent. Fitted to the screening in the random-phase approximation on r²SCAN's bands, its inverse range is 1.19 Å⁻¹.", "The search can still miss a lower structure. In 91 settled defects of a random sample, twelve further random starting structures at each charge that they held lowered the least energy at some Fermi level by over 0.1 eV in 11, in r²SCAN's first supercell. The median of those falls was 0.4 eV (17% of the gap), and the largest 1.9 eV. Counting unstable charges too, 27 of 424 states fell by over 0.1 eV. This record's values include no such further random structures.", "To scale any error here, 0.1 eV is 3.4% of this crystal's gap in HSE06. The tests and other runs of ours that the methods' notes cite mostly used earlier builds of the programs."], "on r²SCAN+rVV10": ["Aligned by the mean electrostatic potential, HSE06's valence-band top lies 0.35 eV below r²SCAN+rVV10's, and its conduction-band bottom 0.18 eV above r²SCAN+rVV10's, whose gap is 2.42 eV with the supercell's settings. Unless it is said below, a deep level stays put while those edges move, so its depth changes by that edge's shift.", "With r²SCAN+rVV10, VASP also relaxed the states that are stable or nearly so in a larger supercell, of 96 atoms whose images lie 14.2 Å apart, and corrected them likewise. That changed their energies by +0.02 eV at 0, +0.05 eV at 0 with the hole trapped and −0.01 eV at −1. The results include those changes, while the structures and the relaxation that follows a capture are the first cell's. Any other charge takes the change of the nearest one that was repeated without a trapped carrier. Counting from the valence-band top, the first cell alone gave (0/−1) at 1.20 eV.", "At the level (0/−1) the hole is localised on and around one Ag (one with 4 Se neighbours). Its energy is taken from the orbital that it empties, in the distorted cell with that orbital filled, since r²SCAN would spread it out, and moves with the valence-band top from r²SCAN to HSE06. It isn't known whether the defect can turn positive, since no starting structure put a second hole into the first one's distortion.", "At a charge of −1, it has 4 Se at 2.62 Å, where Mg had 4 Se at 2.55 Å. At a charge of 0 the defect has the localised hole. 34% of its orbital is on one Ag, with 43% in all on two Se nearby. The Ag's 4 bonds to Se, of 2.62 Å, shorten by between 0.00 and 0.06 Å.", "These energies put the crystal 29 meV per atom above its competing phases of other formulas, which is within the functional's error, so it is taken as level with them, which narrows the chemical potentials' range or fixes them.", "The following capture's numbers are only for information, and aren't settled, since the carrier is loosely trapped, and in an earlier test in GaN such a one's emission came out 0.8 eV too low, or 23% of its gap. At a charge of 0 the defect can capture an electron from the conduction-band bottom, which frees 1.81 eV. The atoms then move, by 2.2 amu^½ Å in mass-weighted distance, and give 0.25 eV to phonons, so the emission peaks at 1.56 eV. Of that relaxation, 0.11 eV is the correction for the cell's size, mostly for the ions' polarisation beyond it. The motion and its forces are only those within the cell. By the forces that set off that motion, the phonons' mean energy is 27 meV, and so the Huang–Rhys factor is 9.1. That makes the band 0.19 eV wide at half its height in the cold, and 0.28 eV at 300 K. The two states' parabolas cross 2.4 eV up, which is the classical barrier to capture without light. Any error in HSE06's gap passes into these energies.", "Where Ag has a partly filled d or f shell, its levels are less sure, since r²SCAN misplaces such a shell.", "These further numbers aren't settled. A state at a charge of +1 isn't counted, since this method can't put a further, loosely held hole on the same footing as the trapped first one. If it is counted, then by r²SCAN+rVV10's own states, at +3, +2, +1, 0 and −1, without the trapped one, (+1/0) lies 0.35 eV above the valence-band top.", "With the Fermi level less than 1.08 eV below the conduction-band bottom its energy is below zero, so it would form until it had pushed the Fermi level back.", "In GaN, two holes that spread as far over their neighbours as this one still came out about 0.2 eV too deep, or 6% of its gap, in the larger supercell. HSE06 often makes so wide a gap too narrow, by a few tenths of an eV or, in the widest, by over 2 eV, so levels may lie further from one edge or both than is given, and one just inside the true gap may be missed. The edges' error also passes into the formation energies of charged states, and of those with a shallow or localised carrier.", "The chemical potentials rest on energies at 0 K in r²SCAN+rVV10, by our DFT code, of the elements, the host and any competing phases, each relaxed within its symmetry and searched for lower magnetic states in small cells. Those phases were picked from lists of known and predicted crystals by earlier calculations and learned potentials' estimates, so one may have been missed. Unmeasured cells that seem to be only the host with a little of the guest weren't counted."], "on HSE06": ["Our DFT code then relaxed the perfect cell and six of the defect's structures in HSE06, on the same lattice but without dispersion forces. The perfect cell's atoms moved by up to 0.01 Å, which gained 0.00 eV, and the defect's structures were given the same moves beforehand. The valence-band top and the gap of 2.94 eV are HSE06's by our DFT code for the crystal's own cell, whose atoms were relaxed likewise, but on a k-mesh and with its symmetry kept. That hardly changed the gap.", "At each structure's end our DFT code searched for a lower electronic state, with the net spin free. The atoms were held in that search, so it can miss a state that is lower only once they have moved. For the states that count it found none more than 0.03 eV lower.", "With r²SCAN+rVV10, VASP also relaxed the states that are stable or nearly so in a larger supercell, of 96 atoms whose images lie 14.2 Å apart, and corrected them likewise. That changed their energies by +0.05 eV at 0 and −0.01 eV at −1. HSE06 wasn't run in that cell, and its energies at those charges are given the same changes. Any other charge takes the change of the nearest one that was repeated without a trapped carrier. Where its own hole is spread and not trapped, that state takes the change of the one without it.", "As the Fermi level rises through the gap, the defect's charge goes from +1 to 0, then −1. (+1/0) lies 0.20 eV above the valence-band top and 2.75 eV below the conduction-band bottom. (0/−1) lies 0.75 eV above the valence-band top and 2.19 eV below the conduction-band bottom.", "Counting from the valence-band top, the study from r²SCAN+rVV10's energies, in the same gap, has (0/−1) at 1.14 eV. That study's energy at a charge of 0 isn't plain r²SCAN's, whose self-interaction tends to spread a carrier. The trapped hole's energy is taken from its orbital, as calculated in the same structure without that carrier.", "At a charge of −1, it has 4 Se at 2.61 Å, where Mg had 4 Se at 2.55 Å. At a charge of 0, with one unpaired electron and 71% of the atoms' spin on two Se and one Ag, it has 4 Se at 2.56 to 2.62 Å, where Mg had 4 Se at 2.55 Å. At a charge of +1, with two unpaired electrons and 73% of the atoms' spin on one Ag and four Se, it has 4 Se at 2.58 Å, where Mg had 4 Se at 2.55 Å.", "The defect's own relaxation in HSE06 gained 0.01 eV at +2, 0.01 eV at +1, 0.00 eV at 0 and 0.00 eV at −1. With self-interaction taken out, the study in r²SCAN traps a hole 1.14 eV from the valence-band top, at a charge of 0. Methods can differ by half an eV or more on such a carrier, even on one structure.", "At a charge of 0 the defect can capture an electron from the conduction-band bottom, which frees 2.19 eV. The atoms then move, by 2.2 amu^½ Å in mass-weighted distance, and give 0.26 eV to phonons, so the emission peaks at 1.93 eV. Of that relaxation, 0.12 eV is the correction for the cell's size, mostly for the ions' polarisation beyond it. The motion and its forces are only those within the cell. By the forces that set off that motion, the phonons' mean energy is 27 meV, and so the Huang–Rhys factor is 9.6. That makes the band 0.20 eV wide at half its height in the cold, and 0.29 eV at 300 K. The two states' parabolas cross 3.5 eV up, which is the classical barrier to capture without light. Any error in HSE06's gap passes into these energies. Stiff modes rule the phonons' mean energy, so the Huang–Rhys factor is a lower bound. This isn't the light of a transition within Ag's own d or f shells, which wasn't calculated. This hybrid's light, as it's calculated here, wasn't checked against measurement.", "Where Ag has a partly filled d or f shell, its levels are less sure, since its starting structures and spins come from semilocal functionals, and a hybrid too can misplace such a shell.", "These further numbers aren't settled. A state at a charge of +3 isn't counted, since a carrier is held only weakly or loosely, and a distortion that wasn't calculated might trap it. If it is counted, then by HSE06's own states, at +3, +2, +1, 0 and −1, the uncounted state at a charge of +3 misses being stable by 1.23 eV.", "No starting structure put a second hole into the first one's distortion, so a state with two may lie lower than any here, which would deepen its level or add one.", "HSE06 often makes so wide a gap too narrow, by a few tenths of an eV or, in the widest, by over 2 eV, so levels may lie further from one edge or both than is given, and one just inside the true gap may be missed.", "The search can miss holes that are trapped on separate anions, and the hybrid was given a further start for them only where its notes say so, on one choice of atoms. So a state with several holes may lie lower than any here, by some tenths of an eV or more, which would move or add levels on the valence band's side."], "on DD-RSH-CAM": ["Our DFT code then relaxed the perfect cell and six of the defect's structures in DD-RSH-CAM, on the same lattice but without dispersion forces. The perfect cell's atoms moved by up to 0.02 Å, which gained 0.04 eV, and the defect's structures were given the same moves beforehand. The valence-band top and the gap of 3.75 eV are DD-RSH-CAM's by our DFT code for the crystal's own cell, whose atoms were relaxed likewise, but on a k-mesh and with its symmetry kept. That widened the gap by 0.01 eV. DD-RSH-CAM's share of exact exchange falls from 100% at short range to 19% at long range, which is the inverse of the crystal's electronic permittivity, and is half way between at 0.4 Å.", "At each structure's end our DFT code searched for a lower electronic state, with the net spin free. The atoms were held in that search, so it can miss a state that is lower only once they have moved. For the states that count it found none more than 0.03 eV lower.", "With r²SCAN+rVV10, VASP also relaxed the states that are stable or nearly so in a larger supercell, of 96 atoms whose images lie 14.2 Å apart, and corrected them likewise. That changed their energies by +0.05 eV at 0 and −0.01 eV at −1. DD-RSH-CAM wasn't run in that cell, and its energies at those charges are given the same changes. Any other charge takes the change of the nearest one that was repeated without a trapped carrier. Where its own hole is spread and not trapped, that state takes the change of the one without it.", "As the Fermi level rises through the gap, the defect's charge goes from +2 to +1, then 0, then −1. (+2/+1) lies 0.04 eV above the valence-band top and 3.71 eV below the conduction-band bottom. (+1/0) lies 0.47 eV above the valence-band top and 3.28 eV below the conduction-band bottom. (0/−1) lies 1.02 eV above the valence-band top and 2.73 eV below the conduction-band bottom.", "Counting from the valence-band top, the study from r²SCAN+rVV10's energies, in HSE06's gap of 2.9 eV, has (0/−1) at 1.14 eV. That puts (0/−1) 1.81 eV below HSE06's conduction-band bottom. That study's energy at a charge of 0 isn't plain r²SCAN's, whose self-interaction tends to spread a carrier. The trapped hole's energy is taken from its orbital, as calculated in the same structure without that carrier.", "At a charge of −1, it has 4 Se at 2.61 Å, where Mg had 4 Se at 2.54 Å. At a charge of 0, with one unpaired electron and 75% of the atoms' spin on two Se and one Ag, it has 4 Se at 2.59 to 2.62 Å, where Mg had 4 Se at 2.54 Å. At a charge of +1, with two unpaired electrons and 77% of the atoms' spin on four Se and one Ag, it has 4 Se at 2.59 Å, where Mg had 4 Se at 2.54 Å. At a charge of +2, with one unpaired electron and 67% of the atoms' spin on three Se and one Ag, it has 4 Se at 2.46 to 2.76 Å, where Mg had 4 Se at 2.54 Å, and lies 0.8 Å off the site, and 2 Se atoms have moved 0.9 Å off their sites, and two Se have formed a bond of 2.38 Å.", "The defect's own relaxation in DD-RSH-CAM gained 0.02 eV at +2, 0.02 eV at +1, 0.01 eV at 0 and 0.00 eV at −1. With self-interaction taken out, the study in r²SCAN traps a hole 1.14 eV from the valence-band top, at a charge of 0. Methods can differ by half an eV or more on such a carrier, even on one structure.", "At a charge of 0 the defect can capture an electron from the conduction-band bottom, which frees 2.73 eV. The atoms then move, by 2.4 amu^½ Å in mass-weighted distance, and give 0.29 eV to phonons, so the emission peaks at 2.44 eV. Of that relaxation, 0.11 eV is the correction for the cell's size, mostly for the ions' polarisation beyond it. The motion and its forces are only those within the cell. By the forces that set off that motion, the phonons' mean energy is 28 meV, and so the Huang–Rhys factor is 10. That makes the band 0.21 eV wide at half its height in the cold, and 0.30 eV at 300 K. The two states' parabolas cross 5.1 eV up, which is the classical barrier to capture without light. Any error in DD-RSH-CAM's gap passes into these energies. Stiff modes rule the phonons' mean energy, so the Huang–Rhys factor is a lower bound. This isn't the light of a transition within Ag's own d or f shells, which wasn't calculated. This hybrid's light, as it's calculated here, wasn't checked against measurement.", "Where Ag has a partly filled d or f shell, its levels are less sure, since its starting structures and spins come from semilocal functionals, and a hybrid too can misplace such a shell. That near the valence-band top, and at so high a charge, (+2/+1) may not lie in the gap at all, given the error of the correction for the cell's size.", "These further numbers aren't settled. A state at a charge of +3 isn't counted, since a carrier is held only weakly or loosely, and a distortion that wasn't calculated might trap it. If it is counted, then by DD-RSH-CAM's own states, at +3, +2, +1, 0 and −1, the uncounted state at a charge of +3 misses being stable by 0.55 eV.", "No starting structure put a second hole into the first one's distortion, so a state with two may lie lower than any here, which would deepen its level or add one.", "The search can miss holes that are trapped on separate anions, and the hybrid was given a further start for them only where its notes say so, on one choice of atoms. So a state with several holes may lie lower than any here, by some tenths of an eV or more, which would move or add levels on the valence band's side."]}, "run_times": ["HSE06 single point, with a search for lower states, in our DFT code, 2 runs (48 atoms): 68 to 198 s each on 8 vCPUs (AMD EPYC, Intel Xeon).", "HSE06 relaxation, with a search for lower states, in our DFT code, 7 runs (48 atoms): 113 to 1,927 s each on 8 vCPUs (AMD EPYC, Intel Xeon).", "HSE06 band edges of the host in our DFT code, 2 runs (4 atoms): 7 to 9 s each on 16 vCPUs (AMD EPYC).", "HSE06 relaxation of the host's own cell in our DFT code (4 atoms): 27 s on 8 vCPUs (Intel Xeon).", "DD-RSH-CAM single point, with a search for lower states, in our DFT code, 2 runs (48 atoms): 96 to 247 s each on 8 vCPUs (AMD EPYC).", "DD-RSH-CAM relaxation, with a search for lower states, in our DFT code, 7 runs (48 atoms): 201 to 2,995 s each on 8 vCPUs (AMD EPYC, Intel Xeon).", "DD-RSH-CAM band edges of the host in our DFT code, 2 runs (4 atoms): 10 to 18 s each on 16 vCPUs (AMD EPYC).", "DD-RSH-CAM relaxation of the host's own cell in our DFT code (4 atoms): 16 s on 8 vCPUs (Intel Xeon).", "HSE06 single point of a reference in our DFT code, 2 runs (1 to 2 atoms): 9 to 37 s each on 8 vCPUs (AMD EPYC, Intel Xeon).", "r²SCAN+rVV10 single point, with a search for lower states, in our DFT code, 3 runs (48 atoms): 40 to 62 s each on 8 vCPUs (AMD EPYC, Intel Xeon).", "r²SCAN+rVV10 single point of a reference in our DFT code, 2 runs (1 to 2 atoms): 4 to 5 s each on 8 vCPUs (AMD EPYC, Intel Xeon)."]}